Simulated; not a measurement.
{"formula": "Rb2LiRhH6", "space_group": "P-3m1", "property": "electric field gradients and quadrupole couplings", "method": {"name": "r²SCAN", "program": "dft", "known_error": "In our tests on 74 crystals, 83 quadrupole couplings of various elements lay typically 10% from the measured ones, and within 25% four times in five, though small ones can be far off."}, "notes": ["The gradients are for atoms at rest. Vzz is the tensor's principal value of largest size. A coupling is the size of eQVzz/h, for the isotope's tabulated quadrupole moment Q (Stone, IAEA, INDC(NDS)-0833, 2021).", "Our tests had no ²H.", "The remaining notes are on the crystal's structure and ground state.", "The gap in r²SCAN is typically 20 to 30% too narrow, by our tests."], "values": {"sites": {"Rb": {"Vzz_1e21_V_per_m2": 5.18, "asymmetry": 0.0, "isotope": "87Rb", "quadrupole_coupling_size_MHz": 16.7, "highest_NQR_line_MHz": 8.36}, "Li": {"Vzz_1e21_V_per_m2": -0.31, "asymmetry": 0.0, "Vzz_axis": "along c", "isotope": "7Li", "quadrupole_coupling_size_MHz": 0.302, "highest_NQR_line_MHz": 0.151}, "Rh": {"Vzz_1e21_V_per_m2": 0.99, "asymmetry": 0.0}, "H": {"Vzz_1e21_V_per_m2": 0.98, "asymmetry": 0.15, "isotope": "2H", "quadrupole_coupling_size_MHz": 0.068, "highest_NQR_line_MHz": 0.053}}}, "structure": {"cell": {"a": 5.965, "c": 4.9}, "sites": [["Rb", "2d", "1/3", "2/3", 0.2599], ["Li", "1a", 0, 0, 0], ["Rh", "1b", 0, 0, 0.5], ["H", "6i", 0.1315, 0.8685, 0.6986]], "relaxed_in": "r²SCAN", "starting_structure": "a calculated one, made by putting other elements into a structure from the Materials Project or the Crystallography Open Database and relaxing it with the learned potential PET-OMat"}, "ground_state": {"method": "r²SCAN", "program": "dft", "energy_above_hull_meV_per_atom": 0, "magnetic_order": "none"}, "run_times": {"this_property": ["r²SCAN single point with electric field gradients (10 atoms, 384 k-points): 14 s on 4 vCPUs (Intel Xeon)."]}}